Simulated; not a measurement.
{"formula": "Sn4Te2SeS", "space_group": "P2/m", "property": "a calculation that gave no result", "of": {"calculation": "the study of a defect", "settings": {"put": "vacancy", "on": "S", "light": true}}, "method": {"name": "the study of a defect, for the crystal as relaxed in r²SCAN+rVV10", "program": "dft"}, "notes": ["The remaining notes are on the crystal's structure and ground state.", "The ground state's two gaps alone don't show whether spin–orbit coupling has inverted the bands."], "caution": "The crystal's structure or ground state is in some doubt; see the notes after the results.", "structure": {"cell": {"a": 7.446, "b": 4.327, "c": 7.492, "beta": 109.6}, "sites": [["Sn", "2m", 0.2706, 0, 0.7518], ["Sn", "2n", 0.273, 0.5, 0.2622], ["Te", "1a", 0, 0, 0], ["Te", "1f", 0, 0.5, 0.5], ["Se", "1e", 0.5, 0.5, 0], ["S", "1g", 0.5, 0, 0.5]], "relaxed_in": "r²SCAN+rVV10", "starting_structure": "a calculated one from the Alexandria database"}, "ground_state": {"method": "r²SCAN+rVV10", "program": "dft", "energy_above_hull_meV_per_atom": 50, "magnetic_order": "none"}, "notes_on_the_results": {"notes": ["The crystal has no gap in HSE06, so its defects have no levels.", "The remaining notes are on the crystal's structure and ground state.", "The ground state's bands, in r²SCAN+rVV10, touch or overlap only slightly, and that functional can close a real gap."]}, "run_times": {"this_calculation": ["r²SCAN single point (8 atoms, 48 k-points): 11 s on 4 vCPUs (Intel Xeon).", "r²SCAN single point (8 atoms, 384 k-points): 9 s on 16 vCPUs (Intel Xeon).", "r²SCAN single point with band energies (8 atoms, 224 k-points, bands at 297 k-points): 16 s on 16 vCPUs (Intel Xeon).", "r²SCAN single point with band energies, 2 runs (8 atoms, 224 k-points): 27 s (bands at 22 k-points) and 34 s (bands at 37 k-points) on 4 vCPUs (Intel Xeon).", "HSE06 single point with band energies (8 atoms, 80 k-points, bands at 8 k-points): 2.6 min on 16 vCPUs (AMD EPYC).", "Together these used 53 vCPU-minutes."]}}